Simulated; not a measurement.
{"formula": "BiCu2RuO6", "space_group": "C2/c", "property": "Bader charges", "method": {"name": "r²SCAN+U (U = 3 eV on Cu), with Bader's analysis of the density", "program": "our DFT code", "known_error": "In our tests on over 100 crystals, our DFT code's and VASP's mean charges of an element differed by 0.01 e in the median, and by about 0.3 e at most, in perchlorates, where our DFT code's match a calculation with all the electrons."}, "notes": ["Sites are numbered by element in the order of the structure's list, and are given only where an element's atoms differ by 0.05 e or more.", "A Bader charge is not an oxidation state: in a salt it's usually smaller, and in an alloy it also counts how the atoms share the space.", "Our own script averages the atoms' charges, and gives any maximum of the density on a bond between two like atoms of a non-metal or metalloid to those atoms.", "The values leave out spin–orbit coupling.", "The remaining notes are on the crystal's structure and ground state.", "The magnetic orders were compared without spin–orbit coupling, which is strong on Ru, and can change which is lowest.", "r²SCAN+U can choose the wrong magnetic order, or give one to a crystal that really has none.", "Where Cu is beyond divalent, the gap and the moments can be false: r²SCAN with a U gave both to LaCuO₃, whose films are paramagnetic metals (Wang et al., arXiv:2504.07369, 2025)."], "caution": "The crystal's structure or ground state is in some doubt; see the notes after the results.", "structure": {"cell": {"a": 8.789, "b": 10.65, "c": 5.486, "beta": 91.93}, "sites": [["Bi", "4e", 0, 0.1438, 0.25], ["Cu", "8f", 0.1969, 0.4104, 0.3058], ["Ru", "4e", 0, 0.6881, 0.25], ["O", "8f", 0.1085, 0.2943, 0.0677], ["O", "8f", 0.1251, 0.1808, 0.6072], ["O", "8f", 0.1434, 0.4365, 0.6522]], "relaxed_in": "r²SCAN+U (U = 3 eV on Cu)", "starting_structure": "a calculated one from the Alexandria database"}, "values": {"mean_charges_e": {"Bi": 1.86, "Cu": 1.19, "Ru": 2.16, "O": -1.07}, "charges_of_unlike_sites_e": {"O1": -1.06, "O2": -1.1, "O3": -1.04}, "mean_basin_volumes_Å3": {"Bi": 22.5, "Cu": 11.0, "Ru": 9.8, "O": 12.3}}, "ground_state": {"method": "r²SCAN+U", "program": "our DFT code", "energy_above_hull_meV_per_atom": 127, "magnetic_order": "ferrimagnetic"}, "notes_on_the_results": {"notes": ["The remaining notes are on the crystal's structure and ground state.", "The crystal's relaxation moved far from the starting structure.", "The crystal has moments on Ru, which has no U, and in our tests on such compounds the gap in r²SCAN+U was typically a third of HSE06's."]}, "run_times": {"this_property": ["Our DFT code, r²SCAN+U single point with Bader charges (20 atoms, 180 k-points, spin-polarised): 53 s on 16 vCPUs (AMD EPYC)."]}}